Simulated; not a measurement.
{"formula": "Ho2Cu(SO4)2(TeO3)2", "space_group": "P-1", "property": "surface energy and band edges", "of": {"face": "(0 0 1)", "termination": "half a plane of Cu, with O at 0.43 Å beneath it as cut"}, "method": {"name": "r²SCAN on a slab, with HSE06 for the band edges that are marked so", "program": "our DFT code"}, "notes": ["The cut leaves half of one plane on each side, and a face that ends in a whole plane can have very different values.", "The cut breaks 7.5 Cu–O (1.94 to 2.31 Å) bonds per nm², for the two new faces together.", "The slab is bare and stoichiometric. A learned potential (PET-OMat) chose its cut and starting positions, from which r²SCAN relaxed it, with its middle held.", "The values leave out spin–orbit coupling.", "The remaining notes are on the crystal's structure and ground state.", "Ho is calculated as trivalent, with its 4f electrons held in the core, so their moment and levels are left out. Its PAW file is pslibrary's, regenerated with an added f projector that was set by agreement with VASP.", "The ground state's values with spin–orbit coupling are our DFT code's without it, plus the changes that VASP finds in r²SCAN, since our DFT code can't add it with our PAW files that hold 4f electrons in the core.", "r²SCAN can choose the wrong magnetic order, or give one to a crystal that really has none."], "caution": "Some of these results are doubtful; see the notes after them.", "values": {"surface_energy_J_per_m2": null, "ionisation_energy_eV": null, "electron_affinity_eV": null}, "structure": {"cell": {"a": 5.149, "b": 7.81, "c": 8.092, "alpha": 62.42, "beta": 74.06, "gamma": 85.23}, "sites": [["Ho", "2i", 0.0658, 0.2504, 0.5209], ["Cu", "1a", 0, 0, 0], ["Te", "2i", 0.4929, 0.7266, 0.1539], ["S", "2i", 0.2576, 0.7463, 0.7497], ["O", "2i", 0.1484, 0.584, 0.7374], ["O", "2i", 0.1423, 0.7427, 0.9374], ["O", "2i", 0.1761, 0.9219, 0.5929], ["O", "2i", 0.2521, 0.5586, 0.3896], ["O", "2i", 0.252, 0.9275, 0.158], ["O", "2i", 0.2708, 0.187, 0.7547], ["O", "2i", 0.4457, 0.26, 0.288]], "relaxed_in": "r²SCAN", "starting_structure": "a measured one from the Crystallography Open Database", "slab": {"atoms": 126, "thickness_A": 20.7, "surface_cell": {"a": 7.81, "b": 10.3, "gamma": 94.8}}}, "ground_state": {"method": "r²SCAN", "program": "our DFT code", "energy_above_hull_meV_per_atom": 0, "magnetic_order_without_4f_moments": "antiferromagnetic"}, "notes_on_the_results": {"notes": ["The slab, or the cell that it's set against, may not have kept the crystal's state of spins and orbitals, since the slab has under a quarter of that cell's gap. So its figures are unreliable, and none is given as a value.", "The remaining notes are on the crystal's structure and ground state.", "Without a U, the gap in r²SCAN of a compound with moments on an open d shell can be several times too narrow."], "on_the_method": {"known_error": "None applies, since it gives no value."}}, "run_times": {"this_property": ["The learned potential PET-OMat, first guess at the structure, which DFT may not use (42 atoms): 13 s on 4 vCPUs (AMD EPYC).", "The learned potential PET-OMat, screening and relaxations of candidate slabs, 4 runs: from 3.6 min (at most 96 atoms, 1 face) to 20 min (at most 200 atoms, 9 faces) on 16 vCPUs (AMD EPYC), summing to 34 min.", "Our DFT code, r²SCAN relaxation in a fixed cell, 8 runs (spin-polarised, cell with vacuum): from 79 s (84 atoms, 4 k-points, 6 steps) to 7.1 min (126 atoms, 9 k-points, 8 steps) on 16 vCPUs (AMD EPYC), summing to 25 min.", "Our DFT code, r²SCAN single point, 16 runs (spin-polarised): from 23 s (42 atoms, 24 k-points) to 5.3 min (126 atoms, 12 k-points, cell with vacuum) on 16 vCPUs, summing to 23 min.", "Our DFT code, r²SCAN single point with band energies, 5 runs (spin-polarised): from 24 s (42 atoms, 18 k-points, bands at 1 k-point) to 9.0 min (126 atoms, 12 k-points, bands at 17 k-points, cell with vacuum) on 16 vCPUs (AMD EPYC), summing to 23 min.", "Our DFT code, HSE06 single point with band energies (42 atoms, 18 k-points, bands at 2 k-points, spin-polarised): 8.0 min on 32 vCPUs (AMD EPYC).", "Our DFT code, HSE06 single point, 4 runs (84 atoms, spin-polarised, cell with vacuum): from 87 min (4 k-points) to 2.5 h (6 k-points) on 32 vCPUs (AMD EPYC), summing to 7.8 h.", "Together these used 282 vCPU-hours.", "These runs were for 4 cuts of its faces together."]}}